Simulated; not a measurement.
{"formula": "AgMg2GaTe4", "space_group": "I-42m", "property": "surface energy and band edges", "of": {"face": "(1 0 1)", "termination": "half a plane of Ag, with Te at 0.80 Å beneath it as cut"}, "method": {"name": "r²SCAN+rVV10 on a slab, with HSE06 for the band edges that are marked so", "program": "dft", "known_error": "In our tests on ten faces, ionisation energies were on average 0.4 eV off in HSE06 and 0.8 in r²SCAN, and up to 1.1 and 1.7 too low (MgO), and seven faces' affinities 0.3 and 0.4 eV off on average, and up to 0.9 and 1.2; the surface energy is untested."}, "notes": ["The band edges are the crystal's own, and leave out the face's states in the gap.", "The cut leaves half of one plane on each side, and a face that ends in a whole plane can have very different values.", "The cut breaks 4.5 Ag–Te (2.80 Å) and 4.5 Mg–Te (2.78 Å) bonds per nm², for the two new faces together.", "The slab is bare and stoichiometric. A learned potential (PET-OMat) chose its cut and starting positions, from which r²SCAN+rVV10 relaxed it, with its middle held. A reconstruction may have been missed.", "The remaining notes are on the crystal's structure and ground state.", "r²SCAN+rVV10 puts Cu's and Ag's filled d levels too high, so such a compound's gap is typically 0.6 to 1.1 eV too narrow, and can close.", "With spin–orbit coupling a gap in r²SCAN+rVV10 is usually too narrow, so it needn't be nearer the real one than the gap without."], "caution": "Some of these results are doubtful; see the notes after them.", "structure": {"cell": {"a": 6.403, "c": 12.398}, "sites": [["Ag", "2a", 0, 0, 0], ["Mg", "4d", 0, 0.5, 0.25], ["Ga", "2b", 0, 0, 0.5], ["Te", "8i", 0.2383, 0.2383, 0.3792]], "relaxed_in": "r²SCAN+rVV10", "starting_structure": "a calculated one from the Alexandria database", "slab": {"atoms": 64, "thickness_A": 22.8, "surface_cell": {"a": 6.4, "b": 13.95, "gamma": 90.0}}}, "values": {"surface_energy_J_per_m2": 0.52, "ionisation_energy_eV": 5.5, "electron_affinity_eV": 3.76, "ionisation_energy_hse06_eV": 5.76, "electron_affinity_hse06_eV": 3.58, "gap_at_face_eV": 1.53, "filled_surface_states_above_valence_top_eV": 0.22, "tensile_surface_stress_averaged_over_directions_N_per_m": 0.0, "outer_atoms_move_out_from_slab_middle_A": {"Ag": -1.13}}, "ground_state": {"method": "r²SCAN+rVV10", "program": "dft", "energy_above_hull_meV_per_atom": 15, "magnetic_order": "none"}, "notes_on_the_results": {"notes": ["Relaxing moves Ag atoms by up to 1.3 Å, so the values are of a face that has rearranged, and may no longer end as it was cut.", "The values leave out spin–orbit coupling, which takes the crystal's gap from 1.75 to 1.55 eV, and can move both band edges."]}, "run_times": {"this_property": ["The learned potential PET-OMat, first guess at the structure, which DFT may not use (8 atoms): 7 s on 4 vCPUs (Intel Xeon).", "The learned potential PET-OMat, screening and relaxations of candidate slabs, 3 runs (at most 128 atoms): from 52 s (1 face) to 5.4 min (13 faces) on 16 vCPUs (AMD EPYC), summing to 7.5 min.", "r²SCAN+rVV10 single point, 7 runs (cell with vacuum): from 14 s (24 atoms, 9 k-points) to 90 s (64 atoms, 8 k-points) on 16 vCPUs (AMD EPYC), summing to 3.6 min.", "r²SCAN+rVV10 single point, 6 runs: from 8 s (8 atoms, 54 k-points) to 6.2 min (48 atoms, 8 k-points, cell with vacuum) on 4 vCPUs, summing to 8.2 min.", "r²SCAN+rVV10 relaxation in a fixed cell, 5 runs (cell with vacuum): from 21 s (24 atoms, 9 k-points, 5 steps) to 99 s (48 atoms, 6 k-points, 5 steps) on 16 vCPUs, summing to 4.6 min.", "r²SCAN+rVV10 relaxation in a fixed cell (24 atoms, 9 k-points, cell with vacuum, 5 steps): 35 s on 4 vCPUs (AMD EPYC 9R45).", "r²SCAN+rVV10 single point with band energies, 3 runs (cell with vacuum): from 42 s (32 atoms, 16 k-points, bands at 16 k-points) to 2.5 min (64 atoms, 8 k-points, bands at 14 k-points) on 16 vCPUs (AMD EPYC), summing to 4.4 min.", "r²SCAN+rVV10 single point with band energies, 2 runs (8 atoms, bands at 1 k-point): 8 s (32 k-points) and 10 s (75 k-points) on 4 vCPUs (AMD EPYC).", "HSE06 single point with band energies (8 atoms, 75 k-points, bands at 2 k-points): 39 s on 16 vCPUs (AMD EPYC).", "HSE06 single point, 2 runs (24 atoms, 4 k-points, cell with vacuum): 7.1 to 7.2 min each on 16 vCPUs (AMD EPYC).", "HSE06 single point (48 atoms, 2 k-points, cell with vacuum): 84 min on 32 vCPUs (Intel Xeon).", "Together these used 55 vCPU-hours.", "These runs were for 3 cuts of its faces together."]}}